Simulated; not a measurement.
{"series": "SiOH* → OH* + Si*, on the clean faces of conductors", "what_changes": "the face", "about": "These values are gathered from the members' own records, and the series may have further members that aren't given here. A pair of members is compared in the methods that have both. The methods disagree on it if two put it in opposite orders, each by more than any stated margin, and it's otherwise too close to tell if one is within that margin. Signs are counted likewise. A percentage is null where the mean size is within the margin. Agreement between methods doesn't show that they're right.", "quantities": [{"quantity": "the reaction's energy, in eV", "methods_and_checks": ["Plane-wave PAW DFT. rev-vdW-DF2 made the structures and vibrations, from starts that learned potentials proposed, and r²SCAN+rVV10, optB88-vdW and RPBE are single points on those structures. optB88-vdW is close kin to rev-vdW-DF2, so their agreement shows little, and RPBE has no dispersion, so it binds large fragments too weakly. A star marks what is adsorbed. Each fragment is alone in its cell on a clean face, where a film that grows is crowded and rough. Energies are electronic, with no zero-point energy unless they say so. Against 9 binding energies of H, O and small molecules on Ru, Rh and Ir, derived from measurements, the mean absolute error was 0.33 eV (29% of the mean size) in rev-vdW-DF2, 0.49 (43%) in r²SCAN+rVV10, 0.33 (29%) in optB88-vdW and 0.29 (25%) in RPBE. In rev-vdW-DF2, all of them were too strong. RPBE's error is mostly that of NH₃ and two alkanes, which it binds too weakly or not at all. In rev-vdW-DF2, 7 differences between them of over 0.2 eV (0.61 on average) were 25% off, and 100% had the right sign. So rev-vdW-DF2 missed our pass mark (0.2 eV and 25%, with differences under 50% off and 85% right in sign). Trends between faces are barely tested. No measured case had a halogen, a precursor or a large ligand, or was on Mo or a compound."], "members": [{"member": "CsCl-type RuSi(110)", "rev-vdW-DF2": 1.07, "r²SCAN+rVV10": 1.27, "optB88-vdW": 0.92, "RPBE": 1.14}, {"member": "Mo(110)", "rev-vdW-DF2": -0.29, "r²SCAN+rVV10": -0.31, "optB88-vdW": -0.3, "RPBE": 0.06}, {"member": "Mo(111)", "rev-vdW-DF2": -0.46, "r²SCAN+rVV10": -0.56, "optB88-vdW": -0.48, "RPBE": -0.46}, {"member": "Mo(321)", "rev-vdW-DF2": -0.97, "r²SCAN+rVV10": -1.04, "optB88-vdW": -0.99, "RPBE": -0.99}, {"member": "Mo₃Si(110)", "rev-vdW-DF2": 0.01, "r²SCAN+rVV10": 0.07, "optB88-vdW": 0.05, "RPBE": 0.1}, {"member": "Mo₅Si₃(110)", "rev-vdW-DF2": 0.37, "r²SCAN+rVV10": 0.38, "optB88-vdW": 0.41, "RPBE": 0.47}, {"member": "Ru(0001)", "rev-vdW-DF2": 0.78, "r²SCAN+rVV10": 0.79, "optB88-vdW": 0.79, "RPBE": 1.13}, {"member": "Ru(10-11)", "rev-vdW-DF2": 0.4, "r²SCAN+rVV10": 0.35, "optB88-vdW": 0.45, "RPBE": 0.74}, {"member": "Ru(10-15)", "rev-vdW-DF2": -0.03, "r²SCAN+rVV10": -0.03, "optB88-vdW": -0.01, "RPBE": 0.08}, {"member": "W(110)", "rev-vdW-DF2": -0.16, "r²SCAN+rVV10": -0.21, "optB88-vdW": -0.14, "RPBE": 0.19}, {"member": "hexagonal MoSi₂(10-11)", "rev-vdW-DF2": -0.12, "r²SCAN+rVV10": -0.22, "optB88-vdW": -0.16, "RPBE": 0.04}, {"member": "tetragonal MoSi₂(110)", "rev-vdW-DF2": -0.03, "r²SCAN+rVV10": 0.01, "optB88-vdW": -0.04, "RPBE": 0.21}, {"member": "tetragonal MoSi₂(112)", "note": "SiOH* moves distant atoms of the slab by up to 0.43 Å, so its energy may include a change of the face itself.", "rev-vdW-DF2": -0.56, "r²SCAN+rVV10": -0.49, "optB88-vdW": -0.58, "RPBE": -0.59}, {"member": "tetragonal WSi₂(112)", "rev-vdW-DF2": -0.59, "r²SCAN+rVV10": -0.52, "optB88-vdW": -0.6, "RPBE": -0.63}], "agreement": {"margin": 0.05, "all methods but RPBE": {"on_each_member's_sign": {"agree": 11, "disagree": 0, "too_close_to_tell": 3}, "on_each_pair's_order": {"agree": 83, "disagree": 1, "too_close_to_tell": 7}}, "all methods": {"on_each_member's_sign": {"agree": 8, "disagree": 2, "too_close_to_tell": 4}, "on_each_pair's_order": {"agree": 75, "disagree": 4, "too_close_to_tell": 12}}, "r²SCAN+rVV10 against rev-vdW-DF2": {"on_each_member's_sign": {"agree": 11, "disagree": 0, "too_close_to_tell": 3}, "on_each_pair's_order": {"agree": 83, "disagree": 1, "too_close_to_tell": 7}, "mean_difference": 0.005, "mean_absolute_difference_as_percent_of_the_mean_size": 14.6, "mean_absolute_difference_in_changes_between_members_as_percent_of_their_mean_size": 14.4}, "optB88-vdW against rev-vdW-DF2": {"on_each_member's_sign": {"agree": 11, "disagree": 0, "too_close_to_tell": 3}, "on_each_pair's_order": {"agree": 85, "disagree": 0, "too_close_to_tell": 6}, "mean_difference": -0.00714, "mean_absolute_difference_as_percent_of_the_mean_size": 7.9, "mean_absolute_difference_in_changes_between_members_as_percent_of_their_mean_size": 7.9}, "RPBE against rev-vdW-DF2": {"on_each_member's_sign": {"agree": 8, "disagree": 2, "too_close_to_tell": 4}, "on_each_pair's_order": {"agree": 77, "disagree": 2, "too_close_to_tell": 12}, "mean_difference": 0.148, "mean_absolute_difference_as_percent_of_the_mean_size": 38.5, "mean_absolute_difference_in_changes_between_members_as_percent_of_their_mean_size": 27.6}}}, {"quantity": "the barrier, as the rise from the reactants to the highest of them, the top and the products, in eV", "methods_and_checks": ["Plane-wave PAW DFT. rev-vdW-DF2 made the structures and vibrations, from starts that learned potentials proposed, and r²SCAN+rVV10, optB88-vdW and RPBE are single points on those structures. optB88-vdW is close kin to rev-vdW-DF2, so their agreement shows little, and RPBE has no dispersion, so it binds large fragments too weakly. A star marks what is adsorbed. Each fragment is alone in its cell on a clean face, where a film that grows is crowded and rough. Energies are electronic, with no zero-point energy unless they say so. Against 15 barriers of small molecules on Ru, Rh, Ir and NiAl, derived from measurements (three are those of functionals that match molecular beams, one of them RPBE), the mean absolute error was 0.41 eV (46% of the mean size) in rev-vdW-DF2, 0.50 (55%) in r²SCAN+rVV10, 0.35 (39%) in optB88-vdW and 0.16 (18%) in RPBE. On average rev-vdW-DF2 put the 7 from the gas 0.56 eV (77%) too low, the 5 splittings on the surface 0.29 eV (31%) too low and the 3 recombinations 0.28 eV (22%) too high. In rev-vdW-DF2, 29 differences between them of over 0.2 eV (0.87 on average) were 58% off, and 86% had the right sign. So rev-vdW-DF2 missed our pass mark (0.2 eV and 25%, with differences under 50% off and 85% right in sign). RPBE met it. Trends between faces are barely tested. No measured case had a halogen, a precursor or a large ligand, or was on Mo or a silicide."], "members": [{"member": "CsCl-type RuSi(110)", "note": "In DFT a rough band between a minimum of the reactants and one of the products showed no saddle above both, so the top is the highest minimum on it.", "rev-vdW-DF2": 1.26, "r²SCAN+rVV10": 1.42, "optB88-vdW": 1.21, "RPBE": 1.48}, {"member": "Mo(110)", "rev-vdW-DF2": 0.77, "r²SCAN+rVV10": 0.96, "optB88-vdW": 0.74, "RPBE": 1.1}, {"member": "Mo(111)", "rev-vdW-DF2": 0.25, "r²SCAN+rVV10": 0.31, "optB88-vdW": 0.24, "RPBE": 0.18}, {"member": "Mo(321)", "rev-vdW-DF2": 0.11, "r²SCAN+rVV10": 0.17, "optB88-vdW": 0.11, "RPBE": 0.2}, {"member": "Mo₃Si(110)", "rev-vdW-DF2": 0.44, "r²SCAN+rVV10": 0.55, "optB88-vdW": 0.48, "RPBE": 0.57}, {"member": "Mo₅Si₃(110)", "rev-vdW-DF2": 1.06, "r²SCAN+rVV10": 1.2, "optB88-vdW": 1.05, "RPBE": 1.15}, {"member": "Ru(0001)", "rev-vdW-DF2": 1.35, "r²SCAN+rVV10": 1.49, "optB88-vdW": 1.35, "RPBE": 1.65}, {"member": "Ru(10-11)", "rev-vdW-DF2": 1.23, "r²SCAN+rVV10": 1.33, "optB88-vdW": 1.26, "RPBE": 1.5}, {"member": "Ru(10-15)", "rev-vdW-DF2": 0.96, "r²SCAN+rVV10": 1.09, "optB88-vdW": 0.96, "RPBE": 1.04}, {"member": "W(110)", "rev-vdW-DF2": 0.8, "r²SCAN+rVV10": 0.96, "optB88-vdW": 0.79, "RPBE": 1.0}, {"member": "hexagonal MoSi₂(10-11)", "rev-vdW-DF2": 0.84, "r²SCAN+rVV10": 0.99, "optB88-vdW": 0.86, "RPBE": 0.97}, {"member": "tetragonal MoSi₂(110)", "rev-vdW-DF2": 0.76, "r²SCAN+rVV10": 0.94, "optB88-vdW": 0.73, "RPBE": 0.95}, {"member": "tetragonal MoSi₂(112)", "note": "SiOH* moves distant atoms of the slab by up to 0.43 Å, so its energy may include a change of the face itself.", "rev-vdW-DF2": 0.61, "r²SCAN+rVV10": 0.81, "optB88-vdW": 0.6, "RPBE": 0.65}, {"member": "tetragonal WSi₂(112)", "note": "On the lowest proposed path DFT found no saddle, and its start relaxed straight to the products. ", "rev-vdW-DF2": 0.27, "r²SCAN+rVV10": 0.51, "optB88-vdW": 0.22, "RPBE": 0.33}], "agreement": {"margin": 0.05, "all methods but RPBE": {"on_each_member's_sign": {"agree": 14, "disagree": 0}, "on_each_pair's_order": {"agree": 82, "disagree": 0, "too_close_to_tell": 9}}, "all methods": {"on_each_member's_sign": {"agree": 14, "disagree": 0}, "on_each_pair's_order": {"agree": 78, "disagree": 2, "too_close_to_tell": 11}}, "r²SCAN+rVV10 against rev-vdW-DF2": {"on_each_member's_sign": {"agree": 14, "disagree": 0}, "on_each_pair's_order": {"agree": 82, "disagree": 0, "too_close_to_tell": 9}, "mean_difference": 0.144, "mean_absolute_difference_as_percent_of_the_mean_size": 18.9, "mean_absolute_difference_in_changes_between_members_as_percent_of_their_mean_size": 12.8}, "optB88-vdW against rev-vdW-DF2": {"on_each_member's_sign": {"agree": 14, "disagree": 0}, "on_each_pair's_order": {"agree": 85, "disagree": 0, "too_close_to_tell": 6}, "mean_difference": -0.00786, "mean_absolute_difference_as_percent_of_the_mean_size": 2.7, "mean_absolute_difference_in_changes_between_members_as_percent_of_their_mean_size": 6.6}, "RPBE against rev-vdW-DF2": {"on_each_member's_sign": {"agree": 14, "disagree": 0}, "on_each_pair's_order": {"agree": 79, "disagree": 2, "too_close_to_tell": 10}, "mean_difference": 0.147, "mean_absolute_difference_as_percent_of_the_mean_size": 20.5, "mean_absolute_difference_in_changes_between_members_as_percent_of_their_mean_size": 27.9}}}]}